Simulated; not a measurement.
{"material": "amorphous SiO₂/largely crystalline HfO₂ with an oxide layer of 75% Po and 25% Ga", "family": "dipole layers between amorphous silica and largely crystalline hafnia", "design": {"dopant": "Po", "codopant": "Ga", "share": 25}, "added_cations_1e14_per_cm2": {"Ga": 1.81, "Po": 5.44}, "method": "Learned potentials made this structure. NEP89 quenched the two films, and PET-MAD relaxed them, and then, with every mass set to 25 u, melted the middle of the stack at 5000 K, held it at 3200 K for 4.5 ps, cooled it to 1400 K in 9 ps and then to 100 K, and relaxed it. r²SCAN at 500 eV (PAW, Γ point, dipole correction) then relaxed it for up to 12 steps, towards 0.12 eV/Å. Atoms tagged 0 stayed where the potentials put them, and those tagged 2 moved as one body. The undoped stacks' and crystalline oxides' values were calculated beforehand in the DFT code, with the same PAW files. A threshold shift is the vacuum step of a blank, which is the same stack with a layer of HfO₂, less this stack's.", "check_against_measurements": "This method missed its check: for six elements, differences between mean shifts were 0.32 V off, where 0.25 was allowed and predicting no change gives 0.44. That supports a large change's direction, and not its size. The other quantities are unchecked. No measured shift was compared for Ga. No measured shift was compared for Po.", "limits": "There is no silicon channel, gate metal or fixed charge, and the layer was put at the interface by hand. The potentials have no explicit long-range electrostatics. PET-MAD's energies favour large dipoles more than r²SCAN's do, so it probably exaggerates differences between layers. The slab's free faces can set its gap. The melt's height is fixed by an assumed volume for each oxide, which the added thickness mostly repeats.", "note": "This is one small glass. Its step scatters from glass to glass by 0.6 to 1.2 V, depending on the layer, so only the mean of many is a prediction. A state's shares are as the DFT code divides it among the atoms, and another division would give other shares.", "zero_of_the_shifts": "The blank only adds HfO₂ to HfO₂, which should shift nothing, yet its vacuum step lies 0.26 ± 0.05 V from that of the stack with no layer, for an unknown cause. So the zero of these shifts is unsure by about that much, and those from the blank were mostly more negative than the measured ones.", "threshold_shift_of_all_cells_V": {"mean": -0.705, "standard_error": 0.066, "cells": 123, "mean_from_the_stack_with_no_layer": -0.446}, "r2SCAN": {"vacuum_step_hafnia_less_silica_eV": -1.089, "slab_gap_eV": 3.365, "highest_filled_state_shares": {"O": 0.94, "Si": 0.0, "Hf": 0.03, "Po": 0.02, "Ga": 0.01}, "lowest_empty_state_shares": {"O": 0.48, "Si": 0.02, "Hf": 0.02, "Po": 0.47, "Ga": 0.01}, "threshold_shift_V": -0.551, "largest_force_left_eV_per_angstrom": 0.4, "dopants": {"Ga": {"effective_coordination_number": 4.53, "oxygen_bond_angstrom": 1.903, "share_of_its_oxygens_on_Si": 0.4, "share_of_its_oxygens_on_Hf": 0.5}, "Po": {"effective_coordination_number": 3.91, "oxygen_bond_angstrom": 2.101, "share_of_its_oxygens_on_Si": 0.43, "share_of_its_oxygens_on_Hf": 0.48}}, "Si_O_Si_bridges": 42, "oxygens_on_one_Si": 12, "O_O_bonds": 0}, "HSE06_on_that_structure": {"vacuum_step_hafnia_less_silica_eV": -1.164, "slab_gap_eV": 4.352}, "structure_from_the_learned_potentials": {"cell_angstrom": [10.5, 10.5, 29.0], "elements": "O O Si O Si O Si O O O O Si O Si O O Si O O O O O O Si O O O O Si O O O Si Si Si O O Si O O Si O Si O O Si Si O O Si O Si Si O Si Si O O O O O O O O O O O Si O O Si Si O O Hf Hf O O O Hf Hf O O O O Hf Hf O Hf O Hf Hf O O O O O O O Hf Hf O O O O O O O O O Hf Hf O O O Hf Hf O O Hf O Hf O O O O Hf O Hf Hf O Hf Hf O O O O O Hf O Hf O O O O O O O O O O O Po O Po Po Po O Ga Ga O O Po Po O O O", "tags": "00001100111011010101000000110000100001011011001110101111010001100100101011122122111212212221211121221111211112211212122221222111222112221212122111111111111111111111111", "positions_angstrom": [[2.664, 7.051, 7.535], [5.564, 3.476, 8.006], [6.219, 0.589, 7.036], [2.446, 10.055, 8.946], [4.379, 4.207, 11.824], [5.038, 3.632, 13.175], [6.163, 3.412, 6.505], [1.375, 8.033, 5.502], [9.496, 1.827, 11.655], [6.744, 6.588, 10.096], [3.713, 10.084, 12.215], [8.824, 4.387, 7.324], [4.919, 5.77, 11.822], [9.464, 6.859, 15.801], [7.292, 1.156, 8.148], [0.962, 5.7, 10.692], [5.41, 6.345, 6.012], [4.099, 7.172, 9.837], [6.736, 7.254, 5.703], [0.215, 0.092, 10.053], [0.376, 8.959, 7.753], [8.032, 5.595, 8.004], [9.531, 3.603, 8.564], [0.558, 3.048, 8.586], [3.46, 4.846, 8.584], [6.916, 9.828, 6.302], [8.399, 4.307, 11.706], [5.615, 0.207, 10.315], [0.179, 8.973, 6.155], [4.008, 6.889, 5.318], [3.392, 2.081, 8.606], [5.607, 4.732, 5.688], [1.255, 4.27, 11.37], [7.649, 8.38, 6.494], [3.836, 6.4, 8.462], [9.908, 4.815, 6.183], [5.872, 1.86, 6.039], [9.549, 0.303, 11.128], [5.21, 6.528, 7.611], [0.975, 8.219, 10.332], [8.147, 2.74, 11.911], [7.77, 8.082, 8.104], [5.368, 6.976, 10.84], [9.369, 6.93, 9.691], [9.162, 8.438, 5.856], [3.307, 0.58, 7.984], [7.935, 6.796, 9.035], [7.168, 2.271, 10.685], [0.404, 4.256, 12.798], [0.934, 4.253, 6.078], [7.241, 6.136, 13.798], [4.21, 3.451, 8.87], [7.025, 0.914, 9.811], [2.739, 9.747, 15.623], [0.98, 9.423, 9.217], [5.255, 9.947, 11.734], [0.987, 2.714, 5.456], [4.681, 3.47, 10.426], [1.383, 4.032, 7.607], [1.86, 5.415, 5.444], [4.829, 0.07, 7.732], [1.068, 3.173, 10.149], [8.177, 10.394, 10.355], [2.594, 0.757, 6.529], [7.766, 3.491, 6.524], [10.425, 5.183, 18.198], [0.278, 0.039, 5.648], [2.464, 6.873, 5.915], [5.63, 8.357, 11.604], [0.528, 1.597, 7.837], [0.002, 6.99, 10.811], [1.073, 1.298, 6.308], [5.689, 6.926, 16.196], [0.714, 3.355, 16.081], [9.071, 5.331, 19.602], [2.6, 8.657, 23.261], [1.13, 8.66, 21.868], [2.012, 1.581, 17.983], [9.101, 8.668, 21.661], [2.602, 1.655, 23.261], [9.293, 8.749, 19.471], [0.354, 8.692, 18.131], [9.636, 5.537, 14.686], [1.455, 10.408, 23.682], [10.112, 3.375, 20.021], [2.602, 5.153, 23.259], [0.018, 3.406, 22.146], [2.479, 3.355, 19.769], [7.855, 5.158, 23.245], [3.9, 6.906, 23.631], [5.264, 6.907, 22.155], [3.536, 1.577, 19.508], [3.898, 10.406, 23.636], [7.517, 4.673, 18.6], [0.578, 6.73, 16.213], [5.111, 5.065, 18.011], [9.101, 1.657, 21.663], [7.211, 1.726, 16.664], [1.133, 5.156, 21.862], [5.262, 10.407, 22.158], [3.753, 5.057, 19.515], [4.812, 1.705, 17.966], [5.131, 10.415, 19.962], [2.637, 6.877, 19.769], [3.847, 8.661, 21.675], [9.784, 2.213, 17.93], [10.437, 6.938, 20.006], [5.05, 3.376, 19.967], [8.008, 9.672, 18.358], [6.377, 8.658, 21.862], [5.266, 3.406, 22.155], [1.057, 3.423, 18.266], [7.946, 7.096, 19.526], [6.379, 1.655, 21.869], [2.943, 8.228, 17.603], [0.02, 6.907, 22.144], [3.922, 8.522, 19.537], [9.152, 6.91, 23.613], [6.709, 10.405, 23.68], [7.854, 8.658, 23.247], [9.105, 5.159, 21.66], [6.52, 6.597, 18.122], [1.454, 3.407, 23.682], [9.15, 10.41, 23.624], [3.851, 1.654, 21.675], [2.669, 10.152, 19.332], [4.492, 8.579, 16.229], [0.262, 0.285, 16.158], [7.856, 1.656, 23.251], [0.016, 10.41, 22.148], [3.899, 3.403, 23.631], [6.333, 0.142, 18.159], [1.675, 10.112, 17.431], [6.379, 5.158, 21.861], [6.71, 3.411, 23.676], [1.457, 6.904, 23.677], [5.165, 6.775, 19.976], [9.149, 3.409, 23.616], [1.261, 6.776, 18.284], [3.851, 5.153, 21.675], [6.19, 3.249, 18.02], [1.133, 1.658, 21.866], [6.711, 6.909, 23.675], [10.036, 0.074, 20.037], [6.305, 10.443, 12.885], [5.488, 8.562, 18.158], [1.797, 6.897, 13.587], [9.672, 7.019, 12.22], [4.209, 8.07, 14.257], [2.761, 4.195, 11.959], [5.609, 10.202, 16.195], [2.388, 5.06, 17.897], [5.549, 5.346, 14.61], [6.17, 3.856, 15.839], [8.138, 8.995, 13.489], [6.359, 1.408, 14.711], [2.512, 8.932, 13.635], [7.71, 2.499, 13.473], [8.807, 5.528, 12.94], [9.078, 1.688, 19.674], [7.298, 1.792, 19.155], [9.384, 8.226, 14.931], [1.244, 5.199, 14.602], [9.654, 1.912, 15.941], [9.705, 9.842, 12.453], [8.328, 6.707, 16.893], [8.027, 0.086, 14.785]]}, "structure_after_r2SCAN": {"cell_angstrom": [10.5, 10.5, 29.0], "elements": "O O Si O Si O Si O O O O Si O Si O O Si O O O O O O Si O O O O Si O O O Si Si Si O O Si O O Si O Si O O Si Si O O Si O Si Si O Si Si O O O O O O O O O O O Si O O Si Si O O Hf Hf O O O Hf Hf O O O O Hf Hf O Hf O Hf Hf O O O O O O O Hf Hf O O O O O O O O O Hf Hf O O O Hf Hf O O Hf O Hf O O O O Hf O Hf Hf O Hf Hf O O O O O Hf O Hf O O O O O O O O O O O Po O Po Po Po O Ga Ga O O Po Po O O O", "tags": "00001100111011010101000000110000100001011011001110101111010001100100101011122122111212212221211121221111211112211212122221222111222112221212122111111111111111111111111", "positions_angstrom": [[2.664, 7.051, 7.535], [5.564, 3.476, 8.006], [6.219, 0.589, 7.036], [2.446, 10.055, 8.946], [4.45, 4.219, 11.82], [5.092, 3.635, 13.161], [6.163, 3.412, 6.505], [1.375, 8.033, 5.502], [9.597, 1.858, 11.488], [6.828, 6.574, 10.097], [3.747, 9.965, 12.092], [8.824, 4.387, 7.324], [5.022, 5.769, 11.81], [9.99, 7.063, 15.521], [7.292, 1.156, 8.148], [1.041, 5.69, 10.51], [5.41, 6.345, 6.012], [4.153, 7.154, 9.84], [6.736, 7.254, 5.703], [0.2, 0.106, 9.894], [0.376, 8.959, 7.753], [8.032, 5.595, 8.004], [9.531, 3.603, 8.564], [0.558, 3.048, 8.586], [3.46, 4.846, 8.584], [6.916, 9.828, 6.302], [8.657, 4.398, 11.395], [5.632, 0.263, 10.302], [0.179, 8.973, 6.155], [4.008, 6.889, 5.318], [3.392, 2.081, 8.606], [5.607, 4.732, 5.688], [1.337, 4.298, 11.25], [7.649, 8.38, 6.494], [3.836, 6.4, 8.462], [9.908, 4.815, 6.183], [5.872, 1.86, 6.039], [9.602, 0.326, 11.005], [5.21, 6.528, 7.611], [1.08, 8.239, 10.289], [8.313, 2.864, 11.682], [7.77, 8.082, 8.104], [5.448, 6.977, 10.817], [9.467, 6.978, 9.592], [9.162, 8.438, 5.856], [3.307, 0.58, 7.984], [7.998, 6.802, 9.024], [7.232, 2.338, 10.583], [0.479, 4.304, 12.671], [0.934, 4.253, 6.078], [7.492, 6.089, 13.521], [4.21, 3.451, 8.87], [7.037, 0.942, 9.791], [3.31, 10.03, 15.362], [1.003, 9.414, 9.175], [5.329, 9.942, 11.697], [0.987, 2.714, 5.456], [4.689, 3.462, 10.421], [1.383, 4.032, 7.607], [1.86, 5.415, 5.444], [4.829, 0.07, 7.732], [1.146, 3.144, 10.113], [8.166, 10.414, 10.369], [2.594, 0.757, 6.529], [7.766, 3.491, 6.524], [11.009, 5.358, 17.73], [0.278, 0.039, 5.648], [2.464, 6.873, 5.915], [5.753, 8.368, 11.55], [0.528, 1.597, 7.837], [0.114, 7.002, 10.705], [1.073, 1.298, 6.308], [6.266, 7.12, 15.809], [1.213, 3.494, 15.648], [9.686, 5.503, 19.178], [3.264, 8.822, 22.829], [1.794, 8.825, 21.436], [2.597, 1.77, 17.563], [9.765, 8.833, 21.228], [3.266, 1.82, 22.829], [9.89, 8.894, 19.058], [0.928, 8.841, 17.706], [9.998, 5.681, 14.528], [2.119, 10.573, 23.25], [10.749, 3.548, 19.572], [3.266, 5.318, 22.827], [0.682, 3.571, 21.714], [3.093, 3.533, 19.328], [8.519, 5.324, 22.813], [4.564, 7.071, 23.199], [5.928, 7.073, 21.723], [4.144, 1.75, 19.09], [4.562, 10.571, 23.204], [8.113, 4.856, 18.208], [1.146, 6.975, 15.786], [5.698, 5.261, 17.603], [9.765, 1.823, 21.231], [7.803, 1.864, 16.312], [1.797, 5.321, 21.43], [5.926, 10.572, 21.726], [4.343, 5.223, 19.099], [5.415, 1.868, 17.55], [5.742, 10.587, 19.549], [3.239, 7.019, 19.377], [4.511, 8.826, 21.243], [10.354, 2.356, 17.511], [11.06, 7.097, 19.567], [5.672, 3.548, 19.54], [8.593, 9.804, 17.95], [7.041, 8.824, 21.43], [5.93, 3.572, 21.723], [1.642, 3.595, 17.827], [8.534, 7.248, 19.217], [7.043, 1.821, 21.437], [3.493, 8.346, 17.238], [0.684, 7.073, 21.712], [4.498, 8.689, 19.147], [9.816, 7.076, 23.181], [7.373, 10.57, 23.248], [8.518, 8.824, 22.815], [9.769, 5.324, 21.228], [7.092, 6.804, 17.806], [2.118, 3.573, 23.25], [9.814, 10.575, 23.192], [4.515, 1.819, 21.243], [3.276, 10.331, 18.915], [4.99, 8.745, 15.875], [0.756, 0.427, 15.74], [8.52, 1.821, 22.819], [0.68, 10.575, 21.716], [4.563, 3.568, 23.199], [6.938, 0.294, 17.792], [2.21, 10.32, 17.06], [7.043, 5.324, 21.429], [7.374, 3.576, 23.244], [2.121, 7.07, 23.244], [5.779, 6.951, 19.564], [9.813, 3.574, 23.184], [1.867, 6.952, 17.876], [4.515, 5.318, 21.243], [6.799, 3.417, 17.678], [1.797, 1.824, 21.434], [7.375, 7.074, 23.243], [10.678, 0.226, 19.577], [6.323, 10.474, 12.861], [6.038, 8.734, 17.771], [1.965, 6.963, 13.053], [9.803, 7.041, 12.105], [4.284, 7.937, 14.109], [2.816, 4.272, 11.938], [6.178, 10.33, 15.826], [2.98, 5.229, 17.442], [5.878, 5.425, 14.494], [6.694, 3.946, 15.571], [8.391, 9.072, 13.363], [6.703, 1.566, 14.498], [2.644, 8.92, 13.525], [7.922, 2.772, 13.261], [9.084, 5.475, 12.787], [9.703, 1.84, 19.268], [7.914, 1.934, 18.787], [9.812, 8.415, 14.643], [1.578, 5.308, 14.274], [10.135, 2.032, 15.547], [9.892, 9.83, 12.257], [8.916, 6.982, 16.673], [8.427, 0.34, 14.367]]}, "run_times": ["melt and quench of 2 cells with the learned potential PET-MAD, 64 runs (167 atoms): 2,151 to 11,276 s each on 4 vCPUs (AMD EPYC, Intel Xeon).", "r²SCAN relaxation, 127 runs (167 atoms): 520 to 3,984 s each on 16 vCPUs (AMD EPYC, Intel Xeon).", "HSE06 single point, 4 runs (167 atoms): 663 to 1,108 s each on 16 vCPUs (AMD EPYC, Intel Xeon)."]}